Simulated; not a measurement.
{"formula": "NaAl(AsO4)F", "space_group": "C2/c", "property": "band gap", "method": {"name": "HSE06, without phonons or spin–orbit coupling, but for the values that name the coupling", "program": "dft"}, "values": {"band_gap_eV": 6.01, "gap_type": "direct", "valence_top_at": "Γ", "conduction_bottom_at": "Γ", "least_direct_gap_eV": 6.01, "band_gap_with_spin_orbit_eV": 6.01}, "structure": {"cell": {"a": 6.575, "b": 8.5, "c": 7.009, "beta": 115.5}, "sites": [["Na", "4e", 0, 0.3288, 0.25], ["Al", "4a", 0, 0, 0], ["As", "4e", 0, 0.6857, 0.25], ["O", "8f", 0.1025, 0.2028, 0.6115], ["O", "8f", 0.1994, 0.4361, 0.9157], ["F", "4e", 0, 0.066, 0.25]], "relaxed_in": "r²SCAN", "starting_structure": "a measured one from the Crystallography Open Database"}, "ground_state": {"method": "r²SCAN", "program": "dft", "energy_above_hull_meV_per_atom": 0, "band_gap_eV": 4.76, "magnetic_order": "none"}, "notes_on_the_results": {"notes": ["Spin–orbit coupling doesn't change the gap in r²SCAN on this structure, and so is taken not to change HSE06's."], "on_the_method": {"known_error": "In our tests on 19 crystals other than halides to which it gave over 6 eV, HSE06 missed the measured gap, mostly an edge of absorption, by 0.65 eV on average, and was usually too narrow."}}, "run_times": {"this_property": ["HSE06 single point with band energies (16 atoms, 30 k-points, bands at 3 k-points): 16 s on 16 vCPUs (AMD EPYC).", "r²SCAN+SOC single point with band energies (16 atoms, 63 k-points, with a search for the band edges over many further k-points): 14 s on 16 vCPUs (AMD EPYC).", "Together these used 8.0 vCPU-minutes.", "Of these, the runs added for a study of the band edges with spin–orbit coupling (methods run: r²SCAN+SOC) used 3.7 vCPU-minutes.", "A calculation may also rest on runs that weren't added for it."]}}